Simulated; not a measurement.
{"formula": "KZn4P3", "space_group": "R-3m", "property": "elastic stiffness", "method": {"name": "r²SCAN, from the stresses under strains of about 1% with the atoms relaxed, at 0 K", "program": "dft", "known_error": "In our tests of r²SCAN on semiconductors and insulators without moments, the bulk modulus was typically 6% from the measured one (167 crystals), and the shear modulus 4%, mostly too high (57)."}, "notes": ["The constants are the independent ones, in Voigt's notation, with x along a and y in the plane of a and b.", "The first three moduli are a polycrystal's, as Hill's means of Reuss's and Voigt's bounds, and they give the sound speeds and the Debye temperature. The hydrostatic bulk modulus is a single crystal's, in the limit of zero pressure. The minimum conductivity is Cahill's estimate of what vibrations alone would carry in the same solid fully disordered, at high temperature, and isn't the crystal's.", "An elastically stable crystal can still have unstable vibrations."], "caution": "The crystal's structure or ground state is in some doubt; see the notes after the results.", "values": {"bulk_modulus_GPa": 56.6, "shear_modulus_GPa": 36.0, "young_modulus_GPa": 89.1, "poisson_ratio": 0.24, "elastically_stable": true, "elastic_constants_GPa": {"C11": 136, "C12": 42.3, "C13": 23.0, "C33": 81.6, "C44": 26.9, "C14": 6.0}, "density_g_per_cm3": 4.1, "hydrostatic_bulk_modulus_GPa": 54.1, "bulk_modulus_bounds_GPa": [54.1, 59.0], "shear_modulus_bounds_GPa": [34.2, 37.9], "universal_anisotropy_index": 0.64, "bulk_over_shear_modulus": 1.57, "young_moduli_along_x_y_z_GPa": [118, 118, 75.7], "linear_compressibilities_along_x_y_z_per_TPa": [4.34, 4.34, 9.81], "longitudinal_sound_speed_km_per_s": 5.05, "transverse_sound_speed_km_per_s": 2.96, "mean_sound_speed_km_per_s": 3.29, "debye_temperature_K": 361, "minimum_lattice_thermal_conductivity_W_per_m_K": 0.83}, "structure": {"cell": {"a": 4.015, "c": 34.23}, "sites": [["K", "3a", 0, 0, 0], ["Zn", "6c", 0, 0, 0.1964], ["Zn", "6c", 0, 0, 0.4134], ["P", "3b", 0, 0, 0.5], ["P", "6c", 0, 0, 0.265]], "relaxed_in": "r²SCAN", "starting_structure": "a measured one from the Crystallography Open Database"}, "ground_state": {"method": "r²SCAN", "program": "dft", "energy_above_hull_meV_per_atom": 0, "magnetic_order": "none"}, "notes_on_the_results": {"notes": ["The remaining notes are on the crystal's structure and ground state.", "Learned potentials relaxed some other structures of this formula and put them higher, and DFT didn't calculate them, so one may still be lower.", "At its size, the gap in r²SCAN is typically 20 to 40% too narrow, by our tests, and can be under half the real one."]}, "run_times": {"this_property": ["r²SCAN relaxation in a fixed cell for the elastic constants, 5 runs (8 atoms, 432 k-points): from 9 s (2 steps) to 16 s (4 steps) on 16 vCPUs (AMD EPYC), summing to 64 s."]}}